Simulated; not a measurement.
{"material": "amorphous Si₉₄B₆ oxynitride with 82% N", "nominal_atomic_percent": {"B": 2.5, "N": 47.79, "O": 10.49, "Si": 39.21}, "how_its_cells_were_made": "The learned potential PET-MAD-S 1.6 cooled 6 melts of about 100 atoms (starting temperature 4000 to 4400 K) at 110 to 120 K/ps, with its pressure corrected to DFT's, to 45% of their starting temperature, and then to 300 K in a few ps. VASP, in r²SCAN+rVV10 without spin, then relaxed each glass's atoms and volume at 0 K. Springs kept the hot anions from pairing. So fast a quench leaves more disorder than a real glass has, and the composition may really crystallise or unmix.", "cell": "Number 1 of 6. One cell's values scatter about the glass's.", "atoms_in_the_cell": {"B": 3, "N": 49, "O": 11, "Si": 40}, "structure": {"method": "A learned potential's quench, last relaxed in r²SCAN+rVV10 by our DFT code.", "cubic_cell_side_angstrom": 10.547, "positions_angstrom": {"B": [[8.06, 0.33, 2.12], [10.24, 2.99, 10.38], [7.64, 4.52, 0.84]], "N": [[7.36, 2.95, 3.66], [7.04, 7.63, 0.73], [8.64, 6.38, 7.49], [1.04, 0.91, 4.18], [10.03, 9.09, 3.57], [10.08, 7.16, 5.19], [4.19, 1.69, 7.96], [4.54, 10.17, 9.36], [6.58, 0.83, 2.01], [4.65, 4.14, 9.33], [10.22, 3.28, 3.52], [9.11, 8.99, 6.84], [6.3, 10.15, 6.9], [2.12, 2.83, 2.24], [4.83, 3.31, 2.53], [5.07, 9.3, 1.44], [4.23, 4.56, 6.49], [2.13, 8.6, 10.01], [1.96, 3.4, 5.18], [4.49, 7.16, 10.23], [3.2, 4.97, 0.97], [3.93, 0.74, 3.05], [0.89, 3.78, 10.21], [1.59, 8.97, 5.82], [6.19, 5.44, 4.7], [1.96, 0.93, 10.09], [4.89, 7.38, 5.6], [2.35, 3.34, 7.93], [8.66, 0.87, 7.69], [7.98, 3.71, 7.76], [6.73, 3.42, 0.77], [8.46, 9.69, 1.43], [3.32, 7.96, 7.91], [2.28, 6.51, 5.89], [0.48, 7.41, 7.83], [8.03, 5.29, 10.16], [0.57, 9.87, 1.48], [2.24, 5.78, 9.11], [8.19, 5.01, 2.23], [0.12, 4.0, 7.27], [0.88, 1.14, 6.95], [9.09, 0.97, 2.9], [3.57, 5.42, 3.9], [6.49, 1.86, 9.01], [5.15, 6.44, 2.34], [8.77, 8.06, 9.6], [8.6, 4.85, 5.24], [9.68, 2.14, 9.4], [4.53, 1.67, 0.33]], "O": [[5.83, 9.47, 4.1], [9.53, 3.21, 0.99], [7.74, 7.62, 5.01], [6.84, 10.17, 10.01], [0.01, 10.06, 9.21], [9.14, 2.35, 5.62], [3.93, 9.61, 5.92], [6.22, 5.78, 7.75], [8.24, 10.24, 5.04], [0.61, 5.1, 1.93], [9.67, 7.22, 1.32]], "Si": [[5.54, 0.61, 8.12], [3.69, 2.06, 2.12], [5.23, 10.32, 2.85], [9.4, 7.84, 8.05], [3.43, 1.08, 9.47], [0.86, 7.4, 6.1], [10.27, 0.85, 8.36], [5.41, 7.6, 1.1], [9.08, 8.7, 4.99], [7.51, 4.65, 3.93], [1.71, 4.17, 1.14], [9.14, 3.78, 6.47], [5.51, 5.69, 6.31], [8.04, 10.27, 6.66], [1.25, 0.04, 5.68], [1.26, 2.66, 3.77], [2.87, 4.94, 5.38], [1.26, 4.4, 8.66], [3.78, 8.57, 9.42], [5.61, 2.91, 10.1], [8.12, 2.2, 8.59], [7.7, 5.28, 8.38], [7.77, 9.03, 0.06], [4.98, 6.45, 4.03], [1.31, 2.85, 6.71], [4.01, 3.46, 7.83], [8.91, 2.26, 3.99], [3.2, 8.09, 6.23], [3.73, 5.57, 9.99], [9.79, 4.28, 2.22], [6.39, 2.6, 2.31], [5.46, 9.2, 5.65], [1.21, 10.02, 10.41], [1.86, 7.41, 8.74], [4.17, 4.92, 2.37], [8.44, 6.82, 0.27], [5.51, 0.06, 0.37], [0.06, 0.07, 3.0], [8.68, 6.45, 5.77], [9.85, 8.72, 1.92]]}}, "density": {"method": "The volume that VASP's r²SCAN+rVV10 gave after the learned potential's quench.", "known_error": "It was 4% from the measured density (root mean square) in 45 oxide glasses and dense films.", "g_per_cm3": 2.86}, "thermal_conductivity": {"method": "Calculated by the harmonic theory of Allen and Feldman, in r²SCAN+rVV10 without spin, by our plane-wave PAW DFT code. That relaxed the cell's atoms again at its volume, to 0.003 eV/Å, and found its force constants by perturbation theory, at 500 eV and Γ. They were interpolated to 4×4×4 wavevectors, with the long-ranged forces of the Born charges. A mode's diffusivity sums its couplings to the others by the heat flux, and we gave that sum's delta function a Gaussian's standard deviation of 1.8 meV, which is four spacings of the lower half of the modes. The modes have Bose–Einstein statistics, and the structure is frozen at every temperature. Anharmonicity, the long free paths of sound waves, any electrons' heat and a film's interfaces are left out.", "known_error": "It usually reads low, and it failed its check on films. For about 55 bulk oxide glasses at room temperature, it gave a median 0.8 of the measured value, and 0.65 to 1.1 for eight in ten. About a quarter of those were measured as diffusivities, which we multiplied by our own heat capacities. For 19 oxide and nitride films the median was 0.8 too, but that range was 0.5 to 1.6, and it predicted the changes between one laboratory's films no better than assuming none. In–Zn and In–Ga–Zn oxides read 0.45 to 0.75, and no oxide of Hf or Zr could be checked. Other temperatures are nearly unchecked, and the cold values can be much lower still, as Si₃N₄'s was at 100 K.", "cautions": ["Some of these results are doubtful; see the notes after them."], "at_300_k_w_per_m_k": 1.3, "along_x_y_and_z_at_300_k_w_per_m_k": [1.21, 1.33, 1.34], "by_temperature_w_per_m_k": {"100 K": 0.473, "150 K": 0.764, "200 K": 0.992, "250 K": 1.16, "300 K": 1.3, "400 K": 1.47, "500 K": 1.58, "600 K": 1.65}, "notes_on_the_results": {"cautions": ["In this cell, halving or doubling the Gaussian changes the value at 100 K by 15%."]}}, "dielectric_response": {"method": "Perturbation theory in r²SCAN+rVV10 by our DFT code, on a shifted 2×2×2 mesh, with the ions' part from the harmonic modes at Γ. One soft mode can dominate that part in a cell.", "known_error": "These weren't themselves checked against measurements. In 356 oxide cells both constants were a median 2% above those of a method in VASP, whose static constant erred by about 25% against measured oxides. That one was 1.6 to 1.8 times too high for five of nine films with much La or Zr, and only 0.4 to 0.6 of the four highest measured constants, those of Nb₂O₅, SrTa₂O₆, LaLuO₃ and a bismuth borate.", "electronic_dielectric_constant": 3.74, "static_dielectric_constant": 7.39, "mean_born_charges_e": {"B": 2.19, "N": -2.37, "O": -1.93, "Si": 3.27}}, "run_times": ["r²SCAN+rVV10 relaxation, perturbation theory with a field and Allen–Feldman sums in our DFT code (103 atoms): 435 s on 16 vCPUs (AMD EPYC)."]}